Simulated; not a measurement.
{"formula": "Ti2Pt2Au", "space_group": "P4/mbm", "property": "Mössbauer parameters", "of": {"nucleus": "197Au"}, "method": {"name": "r²SCAN", "program": "dft", "known_error": "Those of linear gold(I) were 11 to 38% too small, and those of square-planar gold(III) up to 1.9 mm/s off, most of all where the measured one is near zero."}, "notes": ["Spin–orbit coupling is left out, which can move the gradients at and beside Pt and Au. In our tests it moved some heavy elements' by next to nothing, and Bi's in Bi₂Se₃ by over half."], "structure": {"cell": {"a": 7.472, "c": 2.928}, "sites": [["Ti", "4g", 0.1663, 0.6663, 0], ["Pt", "4h", 0.368, 0.868, 0.5], ["Au", "2b", 0, 0, 0.5]], "relaxed_in": "r²SCAN", "starting_structure": "a calculated one from the Alexandria database"}, "values": {"sites": {"Au": {"isomer_shift_mm_per_s": null, "quadrupole_splitting_mm_per_s": 1.95, "Vzz_1e21_V_per_m2": 18.4, "asymmetry": 0, "Vzz_axis": "along c (towards a neighbouring Au)"}}}, "ground_state": {"method": "r²SCAN", "program": "dft", "energy_above_hull_meV_per_atom": 53, "magnetic_order": "none"}, "notes_on_the_results": {"notes": ["The parameters are for atoms at rest. Velocities are for the γ ray of 77.3 keV. The splitting has the sign of eQVzz, for the ground level's tabulated quadrupole moment Q of +547 mb (Stone, IAEA, INDC(NDS)-0833, 2021).", "At Au the isomer shift comes out as +1.42 mm/s.", "By Löwdin's projections in the DFT code, Au's d orbitals hold 9.68 electrons, and dxy + dx²−y² − (dxz + dyz)/2 − dz² is −0.03, with z along the axis of Vzz. These counts move charge from anions to cations, so they compare only between sites with like neighbours, and to about 0.03 electron. A positive imbalance makes Vzz more positive, but uneven p orbitals, which aren't counted, often outweigh it.", "The isomer shift is against a source in Pt, from the density at the nucleus by a straight line that is fitted to the measured shifts of 12 sites. It misses those by nearly a fifth of their range, so the shift isn't given as a value."]}, "run_times": {"this_property": ["r²SCAN single point with electric field gradients (10 atoms, 2,430 k-points): 54 s on 4 vCPUs (Intel Xeon).", "r²SCAN single point with electric field gradients on a coarser k-mesh as a check (10 atoms, 1,080 k-points): 62 s on 4 vCPUs (Intel Xeon).", "r²SCAN single point (10 atoms, 550 k-points): 30 s on 4 vCPUs (AMD EPYC).", "Together these used 9.7 vCPU-minutes."]}}